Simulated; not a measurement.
{"formula": "Sc5MgAl3", "space_group": "P6_3/mcm", "property": "magnetic ordering temperature, exchange couplings and magnons", "method": {"name": "r²SCAN linear response, with a classical Monte Carlo", "program": "The DFT code and UppASD 6.0.2"}, "notes": ["The spins are turned slightly, with all the electrons free to relax, and the energy is mapped on E = −Σ J e·e over pairs of unit vectors, so a positive J favours parallel spins.", "The Curie–Weiss temperature is much rougher than an ordering temperature, and can have the wrong sign where couplings compete.", "A coupling's neighbours are the number of such pairs that an atom of its first site has, on average.", "An element's sites are numbered as they come in the structure."], "caution": "Some of these results are doubtful; see the notes after them.", "values": {"curie_temperature_K": 43, "mean_field_temperature_K": 65, "curie_weiss_temperature_K": 62, "model_keeps_the_order": true, "magnon_bandwidth_meV": 227, "mean_spins_with_what_they_induce_μB": {"Sc1": 0.34, "Sc2": 0.19}, "chief_couplings": [{"pair": "Sc1–Sc1", "distance_Å": 3.03, "neighbours": 2, "J_meV": 3.93}, {"pair": "Sc1–Sc1", "distance_Å": 4.89, "neighbours": 3, "J_meV": 1.11}, {"pair": "Sc1–Sc1", "distance_Å": 6.07, "neighbours": 2, "J_meV": -2.21}, {"pair": "Sc1–Sc1", "distance_Å": 9.1, "neighbours": 2, "J_meV": 1.14}, {"pair": "Sc1–Sc2", "distance_Å": 3.27, "neighbours": 6, "J_meV": 2.22}, {"pair": "Sc1–Sc2", "distance_Å": 5.78, "neighbours": 6, "J_meV": 0.27}, {"pair": "Sc2–Sc2", "distance_Å": 4.05, "neighbours": 4, "J_meV": 0.1}, {"pair": "Sc2–Sc2", "distance_Å": 4.34, "neighbours": 2, "J_meV": 0.36}]}, "structure": {"cell": {"a": 8.474, "c": 6.066}, "sites": [["Sc", "4d", "1/3", "2/3", 0], ["Sc", "6g", 0.3166, 0, 0.25], ["Mg", "2b", 0, 0, 0], ["Al", "6g", 0.6508, 0, 0.25]], "relaxed_in": "r²SCAN", "starting_structure": "a calculated one from the Alexandria database"}, "ground_state": {"method": "r²SCAN", "program": "dft", "energy_above_hull_meV_per_atom": 13, "magnetic_order": "ferromagnetic", "kind_of_order_is_decided_in_this_method": false}, "notes_on_the_results": {"notes": ["No d or f shell in it has a moment of over 0.25 μB, so the model takes the atoms with the largest moments for its spins. Such moments needn't act as rigid spins, so its temperatures may be far off.", "In this calculation it is a metal.", "All of one atom's couplings add up to: Sc1 +21.1, Sc2 +12.8 meV. The model fades them out between 12 and 24 Å, and each sum is of the faded ones, though the chief couplings are given whole.", "In the model this order is stable against every small turn, so no spiral, canting or other order lies lower.", "Moments this small change their size as they turn, which the model leaves out, so the temperatures may be wrong by a factor of two or more. Couplings that oppose this order cancel 31% of those that favour it. The Monte Carlo's figure is sensitive to errors in that share.", "The magnons are from linear spin-wave theory without anisotropy, and the stiffness D of ħω = Dq² is 169 meV Å², the geometric mean of three principal values that run from 80 to 760. That is an exchange stiffness A of 0.45 pJ/m. But the long waves depend too much on distant couplings for that to be given as a value. The higher magnons would be broadened by the electrons' spin flips. The model holds these small moments at a fixed size, so its magnons may be far off.", "The response is on a k-mesh of 288 points, with a smearing of 0.1 eV.", "A metal's distant couplings converge slowly. In our test on 142 metals of up to 16 atoms, by the force theorem, a k-mesh 1.5 times as fine, with the couplings faded out by 36 Å, changed the mean-field temperature by a median 1%. It changed those stiffnesses and magnon speeds that we would give as values by a median 3%, and one in ten by over 14%, and it reversed the order's stability against small turns in 9 of the metals.", "The remaining notes are on the crystal's structure and ground state.", "The magnetic order is undecided, since the lowest states are too close to rank with confidence. DFT often gives a metal weak moments that the real one lacks, so this one's may not be real."]}, "run_times": {"this_property": ["r²SCAN single point (18 atoms, 80 k-points, spin-polarised, light settings): 20 s on 4 vCPUs (AMD EPYC).", "r²SCAN single point with exchange couplings (18 atoms, 288 k-points, spin-polarised): 8.3 min on 16 vCPUs (Intel Xeon).", "UppASD, classical Heisenberg Monte Carlo temperature scan with the model's ground state and spin waves (10 spins and 7,606 couplings per cell, supercells of some thousands of spins): 4.5 min on 4 vCPUs (Intel Xeon).", "Together these used 2.5 vCPU-hours."]}}